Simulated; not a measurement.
{"formula": "KFe(HPO3)2", "space_group": "P6_3mc", "property": "band gap and magnetic moments under pressure", "method": {"name": "r²SCAN+U (U = 2.5 eV on Fe), from cells of slightly less and more volume with the shape and atoms relaxed, at 0 K", "program": "dft", "known_error": "In our tests of r²SCAN on nine mostly stiff crystals without moments, the gap's dE/d ln V was on average 1.0 eV from the measured one and its dE/dP 7 meV per GPa, though a soft crystal's error per GPa can be many times that, and those tests say nothing of a magnet's slopes."}, "notes": ["The remaining notes are on the crystal's structure and ground state.", "In our tests on oxides, the gap in r²SCAN with a U missed measured ones by 0.5 eV on average, and was about as often too wide as too narrow.", "r²SCAN+U can choose the wrong magnetic order, or give one to a crystal that really has none."], "values": {"gap_slope_with_pressure_meV_per_GPa": 33.9, "gap_slope_with_log_volume_eV": -1.44, "least_direct_gap_slope_with_log_volume_eV": -1.44, "log_moment_slope_with_log_volume": 0.0, "hydrostatic_bulk_modulus_GPa": 42.4}, "structure": {"cell": {"a": 5.342, "c": 12.21}, "sites": [["K", "2b", "1/3", "2/3", 0], ["Fe", "2b", "1/3", "2/3", 0.296], ["H", "2a", 0, 0, 0.2399], ["H", "2b", "1/3", "2/3", 0.5515], ["P", "2a", 0, 0, 0.3537], ["P", "2b", "1/3", "2/3", 0.6657], ["O", "6c", 0.1572, 0.8428, 0.3937], ["O", "6c", 0.4921, 0.5079, 0.6987]], "relaxed_in": "r²SCAN+U (U = 2.5 eV on Fe)", "starting_structure": "a calculated one from the Materials Cloud three-dimensional crystals database, as copied in the data set Massive Atomic Diversity"}, "ground_state": {"method": "r²SCAN+U", "program": "dft", "energy_above_hull_meV_per_atom": 34, "band_gap_eV": 2.6, "magnetic_order": "antiferromagnetic"}, "notes_on_the_results": {"notes": ["With 2% less and more volume (steps of 0.02 in ln V), and the shape and atoms relaxed, in the same magnetic order, the pressure changes by +0.91 and −0.78 GPa, which is a bulk modulus of 42.4 GPa. Each 1% of volume changes a by 0.10% and c by 0.80%.", "The r²SCAN+U gap changes by +30 meV when squeezed and by −28 meV when stretched, so dE/d ln V is −1.44 eV and dE/dP is 33.9 meV per GPa.", "The gap stays direct, so the least direct gap has nearly the same slope.", "The integral of the spin density's size, which is 0.41 μB per atom, changes by −0.01% when squeezed and by 0.00% when stretched, so d ln m/d ln V is 0.00."]}, "run_times": {"this_property": ["r²SCAN+U relaxation in a fixed cell, 6 runs (48 atoms, 60 k-points, spin-polarised): from 53 s (2 steps) to 1.8 min (6 steps) on 16 vCPUs (AMD EPYC), summing to 7.7 min.", "r²SCAN+U single point with band energies, 3 runs (48 atoms, 60 k-points, bands at 27 k-points, spin-polarised): 54 to 61 s each on 16 vCPUs (AMD EPYC), summing to 2.9 min.", "Together these used 2.8 vCPU-hours."]}}